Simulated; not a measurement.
{"formula": "MnFeZn2", "space_group": "I4/mmm", "property": "magnetocrystalline anisotropy and orbital moments", "method": {"name": "r²SCAN with spin–orbit coupling, in the projected form, by second variation, summed by tetrahedra", "program": "dft", "known_error": "On 20 ferromagnetic metals in our tests, given their measured structures and orders, it had the measured easy direction for 16 and the anisotropy constant within a factor of two for 10, but another order can reverse its sign. r²SCAN has no unique form for spins that can tilt. On 60 random magnets with small cells, in the DFT code but with smearing, older PAW data and coarser k-meshes, the spin–orbit part in its multicollinear form, which we trust less, differed from the projected form's by a median of 21%, and had the other sign for 6. In the projected form, second variation came within 10% of self-consistent runs for 56 of the 58 of those that had both."}, "notes": ["The anisotropy field is 2K/M, the magnetic hardness is √(K/μ₀M²), and the bound on the energy product is for a coercivity as large as that field.", "The anisotropy is for 0 K, and includes the dipolar energy. We haven't tested the orbital moments against measurements.", "The remaining notes are on the crystal's structure and ground state.", "r²SCAN puts the magnetic metals Cr, Fe and Co too low in energy beside many of their compounds, so one that has been made can seem unstable, most of all where that element is among its competing phases.", "r²SCAN can give a metal moments that are too large, or that the real one lacks, and can choose the wrong order."], "structure": {"cell": {"a": 3.733, "c": 7.519}, "sites": [["Mn", "2a", 0, 0, 0], ["Fe", "2b", 0, 0, 0.5], ["Zn", "4d", 0, 0.5, 0.25]], "relaxed_in": "r²SCAN", "starting_structure": "a calculated one from the Alexandria database"}, "values": {"anisotropy_constant_MJ_per_m3": 1.87, "anisotropy_energy_meV_per_magnetic_atom": 0.31, "easy_axis": "c", "direction_is_clear_of_the_k_point_error": true, "anisotropy_field_T": 3.6, "magnetic_hardness_parameter": 1.18, "bound_on_the_energy_product_kJ_per_m3": 336, "spin_magnetisation_T": 1.3, "orbital_moments_μB": {"spins along c": {"Mn": 0.011, "Fe": 0.053, "Zn": -0.002}, "spins along a": {"Mn": 0.007, "Fe": 0.054, "Zn": -0.003}}}, "ground_state": {"method": "r²SCAN", "program": "dft", "energy_above_hull_meV_per_atom": 24, "magnetic_order": "ferromagnetic"}, "notes_on_the_results": {"notes": ["Spin–orbit coupling is added to the collinear state by second variation. In r²SCAN the spin moments within atomic spheres are Mn 3.52, Fe 2.64, Zn −0.10 μB. The magnetic atoms are taken to be those of Mn and Fe.", "The easy axis is c. Spins at right angles to it, along a, cost 0.305 meV per magnetic atom more, so K = 1.87 MJ/m³, to within about 0.02 from the k-points and how they are summed.", "In meV per magnetic atom, the energy along a less that along c is made of +0.369 from spin–orbit coupling in second variation with smearing, +0.002 from removing the smearing and −0.066 from the dipolar fields between the atoms (without a sample's shape). Half the change in each element's spin–orbit energy is Mn +0.054, Fe +0.260, Zn +0.048. That splits what two elements cause together equally between them, and would add up to the first part if second order were exact.", "Orbital moments are means over a site's atoms, projected on orthogonalised (Löwdin) atomic orbitals, in second variation, and positive where parallel to the atom's spin.", "The dipolar part is summed over the spin density of the run without spin–orbit coupling. It leaves out each atom's field on itself, taking an atom to be all the points that lie nearest to it. With touching spheres as the atoms, it would be −0.065 meV per magnetic atom, in place of −0.066.", "In its projected form, r²SCAN sees the spin density only along the direction that is being tested, so a tilt of the spins away from that direction has no exchange field.", "The finest k-mesh has 6,912 points. The directions' energies are summed on it by tetrahedra, which have no smearing but converge more slowly with the k-mesh. The density, the spin and orbital moments and the elements' shares have a Gaussian smearing of 0.1 eV. The PAW data and the cutoff, of 561 eV, are the defaults of the DFT code."]}, "run_times": {"this_property": ["r²SCAN single point (4 atoms, 864 k-points, spin-polarised): 14 s on 4 vCPUs (Intel Xeon).", "NumPy and SciPy, dipolar sum over the spin density: 2 s on 4 vCPUs (Intel Xeon).", "r²SCAN single point with force-theorem magnetic anisotropy, continued from the converged state (4 atoms, 864 k-points, 6,912-point k-mesh for the non-self-consistent bands, spin-polarised): 88 s on 4 vCPUs (Intel Xeon).", "Together these used 6.9 vCPU-minutes."]}}